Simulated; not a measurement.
{"formula": "Na3CoO2", "space_group": "P4_2/mnm", "property": "relaxed structure and formation energy", "method": {"name": "r²SCAN", "program": "dft", "known_error": "On oxides and halides in our tests, it missed measured formation enthalpies by 0.07 eV per atom and volumes by 1% on average. Its competing phases and elements may have used any of our builds. Put on one zero, their energies agreed within 0.13 meV per atom in nine of ten, but about one magnetic run in fifty ended in another state."}, "notes": ["A learned potential took the relaxation's first steps, and DFT finished it. No distortion of lower symmetry was looked for, except any that an order of spins or orbitals brings, so the crystal may be unstable against one.", "The hull is built from a list of measured and predicted phases of these elements, in the same method. Most of those were relaxed by a learned potential and then loosely by DFT, which in a few left the potential's cell as it was.", "In our tests the cohesive energies of 22 transition metals missed by 0.4 eV per atom on average, and a compound carries its elements' errors in proportion.", "A label such as Na1 counts that element's sites, in the structure's order.", "The formation energy is relative to bcc Na, ferromagnetic fcc Co (lower in r²SCAN than its usual form) and O₂ molecules.", "Its gap is called direct or indirect in the zone of the magnetic cell, which is twice as large as the crystal's primitive cell and folds its bands.", "r²SCAN can choose the wrong magnetic order, or give one to a crystal that really has none.", "r²SCAN puts the magnetic metals Cr, Fe and Co too low in energy beside many of their compounds, so this crystal's energy above the hull may be too high."], "caution": "Some of these results are doubtful; see the notes after them.", "values": {"formation_energy_eV_per_atom": -1.261, "energy_above_hull_meV_per_atom": 2, "cohesive_energy_eV_per_atom": 3.53, "band_gap_eV": 1.33, "gap_is_direct": true, "least_direct_gap_eV": 1.33, "density_g_per_cm3": 2.65, "volume_Å3_per_atom": 16.72, "magnetic_order": "antiferromagnetic", "kind_of_order_is_decided_in_this_method": true, "net_moment_μB_per_formula_unit": 0.0, "dimensions_of_bonding": 3, "is_polar": false, "nearest_neighbours_Å": {"Co–O": 1.75, "Na–O": 2.29}, "neighbours": {"Na1": "2 O at 2.29 Å (175° apart)", "Na2": "4 O (1 at 2.33, 2 at 2.34 and 1 at 2.41 Å) [NaO₄, with angles of 94, 97, 102 and 162°]", "Co": "2 O at 1.75 Å (176° apart)", "O": "1 Co at 1.75 Å and 5 Na at 2.29 to 2.41 Å [OCoNa₅ octahedron, angles 78 to 105°]"}, "shortest_distances_of_other_pairs_Å": {"Na–Na": 2.98, "Na–Co": 2.99}, "lowest_mixture_of_other_formulas": [{"formula": "Na4CoO3", "space_group": "Cc", "share_of_atoms": 0.667, "formation_energy_eV_per_atom": -1.387}, {"formula": "Na2O", "space_group": "Fm-3m", "share_of_atoms": 0.25, "formation_energy_eV_per_atom": -1.356, "structure_is_from": "the Materials Project"}, {"formula": "Co", "share_of_atoms": 0.083}], "energy_above_that_mixture_meV_per_atom": 2}, "structure": {"cell": {"a": 9.319, "c": 4.62}, "sites": [["Na", "4f", 0.1409, 0.1409, 0], ["Na", "8i", 0.1577, 0.4729, 0], ["Co", "4g", 0.1781, 0.8219, 0], ["O", "8i", 0.0404, 0.6939, 0]], "relaxed_in": "r²SCAN", "before_relaxation": {"source": "a calculated one from the Materials Project", "space_group": "P4_2/mnm", "cell": {"a": 9.447, "c": 4.679}, "sites": [["Na", "4f", 0.1413, 0.1413, 0], ["Na", "8i", 0.1584, 0.4739, 0], ["Co", "4g", 0.177, 0.823, 0], ["O", "8i", 0.0401, 0.6952, 0]]}}, "notes_on_the_results": {"notes": ["Through its 2 O, Na1 shares corners with 8 Na (Na–O–Na 82 to 160°). Through its 4 O, Na2 shares edges with 5 Na, and corners with 6 Na (Na–O–Na 82 to 162°). That count leaves out Co.", "Learned potentials relaxed some other structures of this formula and put them higher, and DFT didn't calculate them, so one may still be lower. The nearest is in space group Pnma, and is estimated to lie about 15 meV per atom higher.", "The relaxed crystal is itself among the listed phases, one from the Materials Project, and the Materials Project or the COD lists a sample in its space group.", "Without a U, the gap in r²SCAN of a compound with moments on an open d shell can be several times too narrow."]}, "run_times": {"relaxation_and_ground_state": ["r²SCAN single point, 9 runs (24 atoms): from 12 s (24 k-points, light settings) to 48 s (24 k-points, spin-polarised, light settings) on 4 vCPUs (AMD EPYC), summing to 3.7 min.", "r²SCAN single point, 10 runs (spin-polarised): from 14 s (24 atoms, 90 k-points) to 48 s (48 atoms, 45 k-points) on 16 vCPUs (AMD EPYC), summing to 4.0 min.", "r²SCAN relaxation, 2 runs (spin-polarised): 15 s (24 atoms, 63 k-points, 5 steps) and 54 s (48 atoms, 3×3×3 k-mesh, 4 steps) on 16 vCPUs (AMD EPYC).", "r²SCAN single point with band energies, 2 runs (48 atoms, 45 k-points, spin-polarised): 49 s (bands at 3 k-points) and 85 s (bands at 25 k-points) on 16 vCPUs (AMD EPYC).", "Together these used 2.2 vCPU-hours."]}}